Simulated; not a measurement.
{"material": "amorphous Si₀.₈Hf₀.₂O₁.₂₂N₀.₅₂ on GaN", "family": "amorphous insulators on GaN and silicon carbide", "design": {"channel": "GaN", "host": "Si", "guest": "Hf", "share": 0.2, "nitrogen": 0.3}, "what": "one periodic stack of amorphous Si₀.₈Hf₀.₂O₁.₂₂N₀.₅₂ and GaN(0001), with two interfaces", "formula": "Ga120Hf9H18N146O60Si36", "method": "Quenched from the melt with the learned potential PET-MAD, and partly relaxed in r²SCAN with the channel's inner planes held. The barriers use this stack's line-up, HSE06 edges for the channel, and dielectric-dependent PBE0 edges for the vibrating glass. The channel is two mirrored halves, whose backs are capped with hydrogen and face each other across a gap.", "check_against_measurements": {"summary": "Barriers for holes were compared with 18 photoemission values from three groups, mostly of simple oxides on GaN. A change of insulator within one group's values was 0.63 eV off, against 1.03 eV for predicting no change, but among the metal oxides alone it was hardly better than predicting no change. Barriers for electrons failed the same check (1.6 eV off, no better than no change), and oxynitrides, the interface's own dipole and the other properties are unchecked.", "properties": {"barrier for holes": {"bar": "missed, with an error in a change of 0.63 eV, where 0.5 was allowed and predicting no change gives 1.03", "least_change_taken_as_resolved": "0.65 eV"}}, "failed": {"barrier for electrons": "an error in a change of 1.63 eV, against a bar of 0.50 and 1.60 for predicting no change"}}, "known_limit": "Against 12 measured cases on GaN and SiC, ten of this method's conduction edges were within about 0.8 eV, as often high as low. MgO's was about 3 eV too low, and that of an oxide of Al and Ti 1.5 eV too high. So a change in the barrier for electrons between insulators was no better than predicting none.", "caveats": ["By our own rule, a cell is partly crystallised if its cations' strongest Bragg peak is over half a perfect crystal's. Glassy ones have 0.15 to 0.4 of it, and some lie between.", "The hybrid's gaps of these glasses can miss those of real films by about 2 eV either way. Silica's is 9.9 eV against a measured 8.9 (Afanas'ev and Stesmans, 2000), and MgO's barriers on GaN are 2.3 eV for holes and 0.1 for electrons, against a measured 1.2 and 2.8 (Supardan and colleagues, 2019)."], "against_photoemission": "This very pair wasn't compared. In the check's SiO₂ on GaN, the barrier for holes is within 0.1 eV of the median of 2 series of measurements (whose values span 1.2 eV). Nitrogen moves the valence edge, and this design may miss by another amount.", "quench_ps": 13.8, "partly_crystallised": false, "strongest_bragg_peak_of_the_cations": 0.183, "barriers_ev": {"electrons": 3.041, "holes": 0.178}, "r2scan_gap_at_one_k_point_ev": 0.507, "largest_force_left_ev_angstrom": 0.087, "structure_from_learned_potential": {"lattice_angstrom": [[9.567, 5.524, 0.0], [-9.567, 5.524, 0.0], [0.0, 0.0, 47.486]], "sites_fractional": [["Ga", 0.001, 0.5005, 0.5905], ["Ga", 0.1692, 0.8381, 0.5876], ["Ga", 0.9965, 0.9972, 0.5929], ["Ga", 0.1727, 0.3409, 0.5919], ["Ga", 0.3424, 0.6734, 0.5915], ["Ga", 0.3251, 0.1641, 0.5918], ["Ga", 0.4993, 0.5023, 0.5922], ["Ga", 0.6693, 0.8418, 0.5871], ["Ga", 0.4987, 0.0069, 0.5932], ["Ga", 0.6707, 0.3359, 0.5846], ["Ga", 0.8362, 0.6712, 0.5907], ["Ga", 0.8446, 0.1694, 0.5935], ["N", 0.1709, 0.6683, 0.5785], ["N", 0.3392, 0.0091, 0.5764], ["N", 0.161, 0.167, 0.5783], ["N", 0.3393, 0.5057, 0.5771], ["N", 0.5006, 0.8428, 0.5763], ["N", 0.5007, 0.335, 0.5789], ["N", 0.6651, 0.6679, 0.5785], ["N", 0.8388, 0.005, 0.5763], ["N", 0.6728, 0.1688, 0.5793], ["N", 0.8353, 0.5044, 0.5769], ["N", 0.9991, 0.8357, 0.5762], ["N", 0.0043, 0.3363, 0.5766], ["Ga", 0.1677, 0.6664, 0.5365], ["Ga", 0.3353, 0.0021, 0.5359], ["Ga", 0.1646, 0.1662, 0.537], ["Ga", 0.3336, 0.5006, 0.5363], ["Ga", 0.4991, 0.8345, 0.5359], ["Ga", 0.4982, 0.3333, 0.5361], ["Ga", 0.6661, 0.6662, 0.5365], ["Ga", 0.8356, 0.0019, 0.536], ["Ga", 0.6677, 0.1643, 0.5366], ["Ga", 0.8354, 0.5021, 0.5353], ["Ga", 0.9995, 0.8346, 0.5358], ["Ga", 0.0005, 0.3328, 0.5364], ["N", 0.0, 0.5, 0.5227], ["N", 0.1667, 0.8333, 0.5227], ["N", 0.0, 0.0, 0.5227], ["N", 0.1667, 0.3333, 0.5227], ["N", 0.3333, 0.6667, 0.5227], ["N", 0.3333, 0.1667, 0.5227], ["N", 0.5, 0.5, 0.5227], ["N", 0.6667, 0.8333, 0.5227], ["N", 0.5, 0.0, 0.5227], ["N", 0.6667, 0.3333, 0.5227], ["N", 0.8333, 0.6667, 0.5227], ["N", 0.8333, 0.1667, 0.5227], ["Ga", 0.0, 0.5, 0.4815], ["Ga", 0.1667, 0.8333, 0.4815], ["Ga", 0.0, 0.0, 0.4815], ["Ga", 0.1667, 0.3333, 0.4815], ["Ga", 0.3333, 0.6667, 0.4815], ["Ga", 0.3333, 0.1667, 0.4815], ["Ga", 0.5, 0.5, 0.4815], ["Ga", 0.6667, 0.8333, 0.4815], ["Ga", 0.5, 0.0, 0.4815], ["Ga", 0.6667, 0.3333, 0.4815], ["Ga", 0.8333, 0.6667, 0.4815], ["Ga", 0.8333, 0.1667, 0.4815], ["N", 0.1667, 0.6667, 0.468], ["N", 0.3333, 1.0, 0.468], ["N", 0.1667, 0.1667, 0.468], ["N", 0.3333, 0.5, 0.468], ["N", 0.5, 0.8333, 0.468], ["N", 0.5, 0.3333, 0.468], ["N", 0.6667, 0.6667, 0.468], ["N", 0.8333, 1.0, 0.468], ["N", 0.6667, 0.1667, 0.468], ["N", 0.8333, 0.5, 0.468], ["N", 0.0, 0.8333, 0.468], ["N", 1.0, 0.3333, 0.468], ["Ga", 0.1667, 0.6667, 0.4268], ["Ga", 0.3333, 1.0, 0.4268], ["Ga", 0.1667, 0.1667, 0.4268], ["Ga", 0.3333, 0.5, 0.4268], ["Ga", 0.5, 0.8333, 0.4268], ["Ga", 0.5, 0.3333, 0.4268], ["Ga", 0.6667, 0.6667, 0.4268], ["Ga", 0.8333, 1.0, 0.4268], ["Ga", 0.6667, 0.1667, 0.4268], ["Ga", 0.8333, 0.5, 0.4268], ["Ga", 0.0, 0.8333, 0.4268], ["Ga", 1.0, 0.3333, 0.4268], ["N", 0.0, 0.5, 0.4133], ["N", 0.1667, 0.8333, 0.4133], ["N", 0.0, 0.0, 0.4133], ["N", 0.1667, 0.3333, 0.4133], ["N", 0.3333, 0.6667, 0.4133], ["N", 0.3333, 0.1667, 0.4133], ["N", 0.5, 0.5, 0.4133], ["N", 0.6667, 0.8333, 0.4133], ["N", 0.5, 0.0, 0.4133], ["N", 0.6667, 0.3333, 0.4133], ["N", 0.8333, 0.6667, 0.4133], ["N", 0.8333, 0.1667, 0.4133], ["Ga", 0.0, 0.5, 0.3721], ["Ga", 0.1667, 0.8333, 0.3721], ["Ga", 0.0, 0.0, 0.3721], ["Ga", 0.1667, 0.3333, 0.3721], ["Ga", 0.3333, 0.6667, 0.3721], ["Ga", 0.3333, 0.1667, 0.3721], ["Ga", 0.5, 0.5, 0.3721], ["Ga", 0.6667, 0.8333, 0.3721], ["Ga", 0.5, 0.0, 0.3721], ["Ga", 0.6667, 0.3333, 0.3721], ["Ga", 0.8333, 0.6667, 0.3721], ["Ga", 0.8333, 0.1667, 0.3721], ["N", 0.1667, 0.6667, 0.3586], ["N", 0.3333, 1.0, 0.3586], ["N", 0.1667, 0.1667, 0.3586], ["N", 0.3333, 0.5, 0.3586], ["N", 0.5, 0.8333, 0.3586], ["N", 0.5, 0.3333, 0.3586], ["N", 0.6667, 0.6667, 0.3586], ["N", 0.8333, 1.0, 0.3586], ["N", 0.6667, 0.1667, 0.3586], ["N", 0.8333, 0.5, 0.3586], ["N", 0.0, 0.8333, 0.3586], ["N", 1.0, 0.3333, 0.3586], ["H", 0.3333, 1.0, 0.3371], ["H", 0.1667, 0.1667, 0.3371], ["H", 0.3333, 0.5, 0.3371], ["H", 0.5, 0.8333, 0.3371], ["H", 0.6667, 0.6667, 0.3371], ["H", 0.6667, 0.1667, 0.3371], ["H", 0.8333, 0.5, 0.3371], ["H", 0.0, 0.8333, 0.3371], ["H", 1.0, 0.3333, 0.3371], ["Ga", 0.0079, 0.4954, 0.9981], ["Ga", 0.1663, 0.8347, 0.9996], ["Ga", 0.9964, 0.0217, 0.9983], ["Ga", 0.1441, 0.3216, 0.9988], ["Ga", 0.3362, 0.6671, 0.0007], ["Ga", 0.339, 0.1667, 0.0001], ["Ga", 0.5019, 0.4927, 0.9959], ["Ga", 0.6663, 0.8354, 0.0029], ["Ga", 0.5015, 0.9971, 0.0045], ["Ga", 0.67, 0.3326, 0.9987], ["Ga", 0.8331, 0.6692, 0.005], ["Ga", 0.8422, 0.1659, 0.0015], ["N", 0.1676, 0.6676, 0.0126], ["N", 0.3316, 0.9966, 0.0143], ["N", 0.1722, 0.1687, 0.0124], ["N", 0.329, 0.4923, 0.0093], ["N", 0.4964, 0.8284, 0.016], ["N", 0.5042, 0.3326, 0.0136], ["N", 0.6632, 0.6642, 0.0128], ["N", 0.8312, 0.9963, 0.0162], ["N", 0.672, 0.165, 0.0139], ["N", 0.8396, 0.503, 0.0109], ["N", 0.9993, 0.8433, 0.0105], ["N", 0.9969, 0.3379, 0.0172], ["Ga", 0.1665, 0.6661, 0.0542], ["Ga", 0.3326, 0.9998, 0.0552], ["Ga", 0.1677, 0.1671, 0.0542], ["Ga", 0.3327, 0.4979, 0.0531], ["Ga", 0.4991, 0.8324, 0.0562], ["Ga", 0.5006, 0.3335, 0.0543], ["Ga", 0.6644, 0.6656, 0.055], ["Ga", 0.8338, 0.0001, 0.056], ["Ga", 0.6686, 0.1672, 0.055], ["Ga", 0.8345, 0.4982, 0.0543], ["Ga", 0.0013, 0.8367, 0.0544], ["Ga", 0.0002, 0.3342, 0.0563], ["N", 0.0, 0.5, 0.0682], ["N", 0.1667, 0.8333, 0.0682], ["N", 0.0, 0.0, 0.0682], ["N", 0.1667, 0.3333, 0.0682], ["N", 0.3333, 0.6667, 0.0682], ["N", 0.3333, 0.1667, 0.0682], ["N", 0.5, 0.5, 0.0682], ["N", 0.6667, 0.8333, 0.0682], ["N", 0.5, 0.0, 0.0682], ["N", 0.6667, 0.3333, 0.0682], ["N", 0.8333, 0.6667, 0.0682], ["N", 0.8333, 0.1667, 0.0682], ["Ga", 0.0, 0.5, 0.1094], ["Ga", 0.1667, 0.8333, 0.1094], ["Ga", 0.0, 0.0, 0.1094], ["Ga", 0.1667, 0.3333, 0.1094], ["Ga", 0.3333, 0.6667, 0.1094], ["Ga", 0.3333, 0.1667, 0.1094], ["Ga", 0.5, 0.5, 0.1094], ["Ga", 0.6667, 0.8333, 0.1094], ["Ga", 0.5, 0.0, 0.1094], ["Ga", 0.6667, 0.3333, 0.1094], ["Ga", 0.8333, 0.6667, 0.1094], ["Ga", 0.8333, 0.1667, 0.1094], ["N", 0.1667, 0.6667, 0.1229], ["N", 0.3333, 1.0, 0.1229], ["N", 0.1667, 0.1667, 0.1229], ["N", 0.3333, 0.5, 0.1229], ["N", 0.5, 0.8333, 0.1229], ["N", 0.5, 0.3333, 0.1229], ["N", 0.6667, 0.6667, 0.1229], ["N", 0.8333, 1.0, 0.1229], ["N", 0.6667, 0.1667, 0.1229], ["N", 0.8333, 0.5, 0.1229], ["N", 0.0, 0.8333, 0.1229], ["N", 1.0, 0.3333, 0.1229], ["Ga", 0.1667, 0.6667, 0.1641], ["Ga", 0.3333, 1.0, 0.1641], ["Ga", 0.1667, 0.1667, 0.1641], ["Ga", 0.3333, 0.5, 0.1641], ["Ga", 0.5, 0.8333, 0.1641], ["Ga", 0.5, 0.3333, 0.1641], ["Ga", 0.6667, 0.6667, 0.1641], ["Ga", 0.8333, 1.0, 0.1641], ["Ga", 0.6667, 0.1667, 0.1641], ["Ga", 0.8333, 0.5, 0.1641], ["Ga", 0.0, 0.8333, 0.1641], ["Ga", 1.0, 0.3333, 0.1641], ["N", 0.0, 0.5, 0.1776], ["N", 0.1667, 0.8333, 0.1776], ["N", 0.0, 0.0, 0.1776], ["N", 0.1667, 0.3333, 0.1776], ["N", 0.3333, 0.6667, 0.1776], ["N", 0.3333, 0.1667, 0.1776], ["N", 0.5, 0.5, 0.1776], ["N", 0.6667, 0.8333, 0.1776], ["N", 0.5, 0.0, 0.1776], ["N", 0.6667, 0.3333, 0.1776], ["N", 0.8333, 0.6667, 0.1776], ["N", 0.8333, 0.1667, 0.1776], ["Ga", 0.0, 0.5, 0.2188], ["Ga", 0.1667, 0.8333, 0.2188], ["Ga", 0.0, 0.0, 0.2188], ["Ga", 0.1667, 0.3333, 0.2188], ["Ga", 0.3333, 0.6667, 0.2188], ["Ga", 0.3333, 0.1667, 0.2188], ["Ga", 0.5, 0.5, 0.2188], ["Ga", 0.6667, 0.8333, 0.2188], ["Ga", 0.5, 0.0, 0.2188], ["Ga", 0.6667, 0.3333, 0.2188], ["Ga", 0.8333, 0.6667, 0.2188], ["Ga", 0.8333, 0.1667, 0.2188], ["N", 0.1667, 0.6667, 0.2323], ["N", 0.3333, 1.0, 0.2323], ["N", 0.1667, 0.1667, 0.2323], ["N", 0.3333, 0.5, 0.2323], ["N", 0.5, 0.8333, 0.2323], ["N", 0.5, 0.3333, 0.2323], ["N", 0.6667, 0.6667, 0.2323], ["N", 0.8333, 1.0, 0.2323], ["N", 0.6667, 0.1667, 0.2323], ["N", 0.8333, 0.5, 0.2323], ["N", 0.0, 0.8333, 0.2323], ["N", 1.0, 0.3333, 0.2323], ["H", 0.3333, 1.0, 0.2537], ["H", 0.1667, 0.1667, 0.2537], ["H", 0.3333, 0.5, 0.2537], ["H", 0.5, 0.8333, 0.2537], ["H", 0.6667, 0.6667, 0.2537], ["H", 0.6667, 0.1667, 0.2537], ["H", 0.8333, 0.5, 0.2537], ["H", 0.0, 0.8333, 0.2537], ["H", 1.0, 0.3333, 0.2537], ["O", 0.4498, 0.3161, 0.8576], ["Si", 0.5262, 0.8586, 0.6413], ["Si", 0.0135, 0.3483, 0.6394], ["O", 0.4145, 0.7038, 0.6287], ["Si", 0.1694, 0.5914, 0.6775], ["Si", 0.7195, 0.3055, 0.9278], ["O", 0.2344, 0.3024, 0.7398], ["N", 0.7276, 0.0686, 0.7334], ["O", 0.7088, 0.9268, 0.78], ["Hf", 0.1868, 0.6239, 0.937], ["Si", 0.4281, 0.1749, 0.8445], ["O", 0.1674, 0.0251, 0.7298], ["O", 0.8087, 0.9161, 0.8942], ["O", 0.5441, 0.082, 0.6917], ["O", 0.0396, 0.8261, 0.8237], ["N", 0.9454, 0.5517, 0.7562], ["O", 0.1055, 0.5927, 0.8108], ["O", 0.8407, 0.6686, 0.6287], ["O", 0.6604, 0.8948, 0.9676], ["Si", 0.1241, 0.8422, 0.9291], ["Si", 0.9895, 0.2899, 0.9449], ["O", 0.8425, 0.5373, 0.8383], ["Si", 0.9643, 0.2853, 0.7023], ["Si", 0.1771, 0.8481, 0.6547], ["O", 0.0646, 0.6853, 0.9151], ["N", 0.5905, 0.6161, 0.7177], ["N", 0.8965, 0.1802, 0.6323], ["O", 0.7712, 0.3108, 0.7819], ["Si", 0.3365, 0.1344, 0.7972], ["N", 0.2522, 0.1047, 0.8296], ["Si", 0.8622, 0.0367, 0.7318], ["N", 0.3176, 0.5948, 0.8446], ["O", 0.5576, 0.153, 0.9187], ["N", 0.2414, 0.5452, 0.9045], ["Si", 0.6389, 0.1775, 0.7978], ["N", 0.2261, 0.4229, 0.7997], ["Si", 0.682, 0.1686, 0.7105], ["O", 0.3717, 0.3922, 0.9151], ["O", 0.3618, 0.1404, 0.9624], ["O", 0.2839, 0.9418, 0.9187], ["Si", 0.8292, 0.3698, 0.7491], ["O", 0.9416, 0.9472, 0.6316], ["O", 0.2952, 0.1905, 0.6286], ["Si", 0.6081, 0.5814, 0.7516], ["Hf", 0.5773, 0.5142, 0.919], ["O", 0.0575, 0.5415, 0.8685], ["O", 0.2043, 0.33, 0.8706], ["Si", 0.1124, 0.1372, 0.7318], ["O", 0.142, 0.7968, 0.9613], ["O", 0.3032, 0.9762, 0.6715], ["N", 0.9769, 0.3729, 0.7323], ["O", 0.4471, 0.5037, 0.7611], ["O", 0.8574, 0.6809, 0.7154], ["O", 0.6718, 0.7153, 0.9305], ["N", 0.6534, 0.282, 0.9613], ["Si", 0.8845, 0.6643, 0.7483], ["Si", 0.2914, 0.3816, 0.7723], ["O", 0.0199, 0.9024, 0.9236], ["Si", 0.5073, 0.6605, 0.8497], ["O", 0.491, 0.8262, 0.7447], ["O", 0.3536, 0.7108, 0.79], ["O", 0.4689, 0.0808, 0.8629], ["O", 0.6074, 0.8205, 0.8384], ["Hf", 0.7622, 0.9768, 0.8191], ["Si", 0.5267, 0.8667, 0.9499], ["O", 0.0063, 0.8124, 0.7623], ["N", 0.7439, 0.6113, 0.7699], ["O", 0.5102, 0.2404, 0.6565], ["Hf", 0.3705, 0.4996, 0.7124], ["Si", 0.3325, 0.7293, 0.756], ["N", 0.979, 0.1809, 0.9726], ["O", 0.4583, 0.4645, 0.6326], ["O", 0.9672, 0.4568, 0.6278], ["Si", 0.224, 0.6115, 0.8726], ["O", 0.8097, 0.1945, 0.687], ["Si", 0.9023, 0.8003, 0.6496], ["N", 0.7333, 0.4389, 0.9084], ["Hf", 0.3196, 0.3709, 0.8366], ["Hf", 0.957, 0.6374, 0.8069], ["O", 0.8473, 0.268, 0.9281], ["Si", 0.7555, 0.7421, 0.7051], ["Si", 0.4038, 0.2997, 0.6509], ["O", 0.1751, 0.8915, 0.6231], ["O", 0.798, 0.8729, 0.7267], ["Si", 0.0924, 0.5642, 0.736], ["N", 0.4999, 0.1902, 0.8109], ["O", 0.5037, 0.5416, 0.8293], ["O", 0.1867, 0.7042, 0.6544], ["O", 0.6013, 0.8949, 0.6717], ["N", 0.5519, 0.8776, 0.9149], ["N", 0.3463, 0.3636, 0.6773], ["N", 0.3152, 0.5787, 0.6787], ["Si", 0.2472, 0.5814, 0.8103], ["O", 0.3304, 0.271, 0.7866], ["O", 0.4889, 0.9899, 0.963], ["Si", 0.6163, 0.9641, 0.7588], ["O", 0.3759, 0.7227, 0.9605], ["O", 0.9875, 0.0848, 0.7557], ["O", 0.8742, 0.7244, 0.8835], ["O", 0.7141, 0.1257, 0.8208], ["N", 0.2132, 0.7764, 0.7471], ["O", 0.0919, 0.6142, 0.7033], ["Si", 0.232, 0.3838, 0.903], ["Si", 0.0756, 0.9784, 0.8365], ["N", 0.7903, 0.8069, 0.6727], ["N", 0.0603, 0.4582, 0.9607], ["Si", 0.4664, 0.0739, 0.6623], ["O", 0.0441, 0.3998, 0.6748], ["N", 0.555, 0.6532, 0.8832], ["O", 0.0319, 0.8165, 0.6686], ["N", 0.494, 0.9927, 0.6337], ["N", 0.1837, 0.4011, 0.6303], ["O", 0.0611, 0.9789, 0.8709], ["O", 0.2696, 0.0065, 0.7762], ["O", 0.5513, 0.4863, 0.9601], ["O", 0.6744, 0.8956, 0.6243], ["Hf", 0.4324, 0.9539, 0.8939], ["O", 0.0947, 0.2817, 0.9222], ["Si", 0.3242, 0.4723, 0.6524], ["Si", 0.6465, 0.7948, 0.9041], ["Si", 0.1707, 0.9025, 0.7516], ["O", 0.5556, 0.0501, 0.7751], ["O", 0.2997, 0.7799, 0.8763], ["Si", 0.499, 0.1415, 0.9515], ["Si", 0.9378, 0.8839, 0.893], ["Hf", 0.8046, 0.9982, 0.6583], ["N", 0.9954, 0.143, 0.7058], ["Hf", 0.8926, 0.5603, 0.8792], ["N", 0.2538, 0.5663, 0.7403], ["N", 0.6965, 0.3062, 0.7269], ["O", 0.9572, 0.0146, 0.825]]}, "structure_after_r2scan": {"lattice_angstrom": [[9.567, 5.524, 0.0], [-9.567, 5.524, 0.0], [0.0, 0.0, 47.486]], "sites_fractional": [["Ga", 0.9991, 0.4974, 0.5908], ["Ga", 0.1673, 0.8355, 0.5878], ["Ga", 0.9949, 0.9943, 0.5934], ["Ga", 0.17, 0.338, 0.5917], ["Ga", 0.3408, 0.6707, 0.5916], ["Ga", 0.3237, 0.1619, 0.5916], ["Ga", 0.4967, 0.4992, 0.5926], ["Ga", 0.6676, 0.8393, 0.5876], ["Ga", 0.4969, 0.0035, 0.5934], ["Ga", 0.6696, 0.334, 0.5853], ["Ga", 0.8349, 0.6689, 0.5906], ["Ga", 0.8426, 0.1655, 0.5936], ["N", 0.1691, 0.6657, 0.5786], ["N", 0.3372, 0.0063, 0.5766], ["N", 0.1595, 0.1646, 0.5782], ["N", 0.3375, 0.5032, 0.5772], ["N", 0.4993, 0.8403, 0.5763], ["N", 0.4994, 0.333, 0.5788], ["N", 0.6633, 0.6654, 0.5786], ["N", 0.8374, 0.0019, 0.5764], ["N", 0.6709, 0.1665, 0.5793], ["N", 0.8343, 0.5023, 0.5769], ["N", 0.9979, 0.8338, 0.5762], ["N", 0.002, 0.3336, 0.5765], ["Ga", 0.1675, 0.666, 0.5367], ["Ga", 0.3351, 0.0018, 0.5361], ["Ga", 0.1641, 0.1658, 0.5371], ["Ga", 0.3334, 0.5003, 0.5365], ["Ga", 0.4991, 0.8344, 0.5361], ["Ga", 0.4982, 0.3332, 0.5364], ["Ga", 0.6657, 0.666, 0.5367], ["Ga", 0.8356, 0.0016, 0.5362], ["Ga", 0.6675, 0.1641, 0.5368], ["Ga", 0.8351, 0.5017, 0.5356], ["Ga", 0.9993, 0.8346, 0.536], ["Ga", 0.0003, 0.3326, 0.5365], ["N", 0.0, 0.5, 0.5227], ["N", 0.1667, 0.8333, 0.5227], ["N", 0.0, 0.0, 0.5227], ["N", 0.1667, 0.3333, 0.5227], ["N", 0.3333, 0.6667, 0.5227], ["N", 0.3333, 0.1667, 0.5227], ["N", 0.5, 0.5, 0.5227], ["N", 0.6667, 0.8333, 0.5227], ["N", 0.5, 0.0, 0.5227], ["N", 0.6667, 0.3333, 0.5227], ["N", 0.8333, 0.6667, 0.5227], ["N", 0.8333, 0.1667, 0.5227], ["Ga", 0.0, 0.5, 0.4815], ["Ga", 0.1667, 0.8333, 0.4815], ["Ga", 0.0, 0.0, 0.4815], ["Ga", 0.1667, 0.3333, 0.4815], ["Ga", 0.3333, 0.6667, 0.4815], ["Ga", 0.3333, 0.1667, 0.4815], ["Ga", 0.5, 0.5, 0.4815], ["Ga", 0.6667, 0.8333, 0.4815], ["Ga", 0.5, 0.0, 0.4815], ["Ga", 0.6667, 0.3333, 0.4815], ["Ga", 0.8333, 0.6667, 0.4815], ["Ga", 0.8333, 0.1667, 0.4815], ["N", 0.1667, 0.6667, 0.468], ["N", 0.3333, 1.0, 0.468], ["N", 0.1667, 0.1667, 0.468], ["N", 0.3333, 0.5, 0.468], ["N", 0.5, 0.8333, 0.468], ["N", 0.5, 0.3333, 0.468], ["N", 0.6667, 0.6667, 0.468], ["N", 0.8333, 1.0, 0.468], ["N", 0.6667, 0.1667, 0.468], ["N", 0.8333, 0.5, 0.468], ["N", 0.0, 0.8333, 0.468], ["N", 1.0, 0.3333, 0.468], ["Ga", 0.1667, 0.6667, 0.4268], ["Ga", 0.3333, 1.0, 0.4268], ["Ga", 0.1667, 0.1667, 0.4268], ["Ga", 0.3333, 0.5, 0.4268], ["Ga", 0.5, 0.8333, 0.4268], ["Ga", 0.5, 0.3333, 0.4268], ["Ga", 0.6667, 0.6667, 0.4268], ["Ga", 0.8333, 1.0, 0.4268], ["Ga", 0.6667, 0.1667, 0.4268], ["Ga", 0.8333, 0.5, 0.4268], ["Ga", 0.0, 0.8333, 0.4268], ["Ga", 1.0, 0.3333, 0.4268], ["N", 0.0, 0.5, 0.4133], ["N", 0.1667, 0.8333, 0.4133], ["N", 0.0, 0.0, 0.4133], ["N", 0.1667, 0.3333, 0.4133], ["N", 0.3333, 0.6667, 0.4133], ["N", 0.3333, 0.1667, 0.4133], ["N", 0.5, 0.5, 0.4133], ["N", 0.6667, 0.8333, 0.4133], ["N", 0.5, 0.0, 0.4133], ["N", 0.6667, 0.3333, 0.4133], ["N", 0.8333, 0.6667, 0.4133], ["N", 0.8333, 0.1667, 0.4133], ["Ga", 0.0, 0.5, 0.3721], ["Ga", 0.1667, 0.8333, 0.3721], ["Ga", 0.0, 0.0, 0.3721], ["Ga", 0.1667, 0.3333, 0.3721], ["Ga", 0.3333, 0.6667, 0.3721], ["Ga", 0.3333, 0.1667, 0.3721], ["Ga", 0.5, 0.5, 0.3721], ["Ga", 0.6667, 0.8333, 0.3721], ["Ga", 0.5, 0.0, 0.3721], ["Ga", 0.6667, 0.3333, 0.3721], ["Ga", 0.8333, 0.6667, 0.3721], ["Ga", 0.8333, 0.1667, 0.3721], ["N", 0.1667, 0.6667, 0.3586], ["N", 0.3333, 1.0, 0.3586], ["N", 0.1667, 0.1667, 0.3586], ["N", 0.3333, 0.5, 0.3586], ["N", 0.5, 0.8333, 0.3586], ["N", 0.5, 0.3333, 0.3586], ["N", 0.6667, 0.6667, 0.3586], ["N", 0.8333, 1.0, 0.3586], ["N", 0.6667, 0.1667, 0.3586], ["N", 0.8333, 0.5, 0.3586], ["N", 0.0, 0.8333, 0.3586], ["N", 1.0, 0.3333, 0.3586], ["H", 0.3333, 1.0, 0.3371], ["H", 0.1667, 0.1667, 0.3371], ["H", 0.3333, 0.5, 0.3371], ["H", 0.5, 0.8333, 0.3371], ["H", 0.6667, 0.6667, 0.3371], ["H", 0.6667, 0.1667, 0.3371], ["H", 0.8333, 0.5, 0.3371], ["H", 0.0, 0.8333, 0.3371], ["H", 1.0, 0.3333, 0.3371], ["Ga", 0.0074, 0.4947, 0.9975], ["Ga", 0.1648, 0.8335, 0.9992], ["Ga", 0.9949, 0.0221, 0.9975], ["Ga", 0.1438, 0.3216, 0.9984], ["Ga", 0.3359, 0.6671, 0.0002], ["Ga", 0.3382, 0.1654, 0.9996], ["Ga", 0.502, 0.4925, 0.9957], ["Ga", 0.6658, 0.8347, 0.0029], ["Ga", 0.5009, 0.9963, 0.004], ["Ga", 0.668, 0.3317, 0.9981], ["Ga", 0.8321, 0.6685, 0.0041], ["Ga", 0.8413, 0.1653, 0.0015], ["N", 0.1671, 0.6668, 0.0124], ["N", 0.331, 0.9953, 0.0141], ["N", 0.1718, 0.1681, 0.0123], ["N", 0.3291, 0.4926, 0.0094], ["N", 0.4959, 0.8284, 0.0159], ["N", 0.503, 0.3314, 0.0135], ["N", 0.663, 0.6639, 0.013], ["N", 0.8305, 0.996, 0.0163], ["N", 0.6708, 0.1644, 0.0138], ["N", 0.8385, 0.5021, 0.0108], ["N", 0.9984, 0.8428, 0.0106], ["N", 0.9967, 0.3377, 0.0171], ["Ga", 0.1664, 0.666, 0.0539], ["Ga", 0.3325, 0.9996, 0.0549], ["Ga", 0.1676, 0.1671, 0.0539], ["Ga", 0.3325, 0.4979, 0.0528], ["Ga", 0.4989, 0.8325, 0.056], ["Ga", 0.5004, 0.3333, 0.054], ["Ga", 0.6646, 0.6656, 0.0548], ["Ga", 0.8338, 0.0001, 0.0559], ["Ga", 0.6685, 0.1671, 0.0547], ["Ga", 0.8344, 0.4983, 0.054], ["Ga", 0.0009, 0.8368, 0.054], ["Ga", 0.0001, 0.3343, 0.0562], ["N", 0.0, 0.5, 0.0682], ["N", 0.1667, 0.8333, 0.0682], ["N", 0.0, 0.0, 0.0682], ["N", 0.1667, 0.3333, 0.0682], ["N", 0.3333, 0.6667, 0.0682], ["N", 0.3333, 0.1667, 0.0682], ["N", 0.5, 0.5, 0.0682], ["N", 0.6667, 0.8333, 0.0682], ["N", 0.5, 0.0, 0.0682], ["N", 0.6667, 0.3333, 0.0682], ["N", 0.8333, 0.6667, 0.0682], ["N", 0.8333, 0.1667, 0.0682], ["Ga", 0.0, 0.5, 0.1094], ["Ga", 0.1667, 0.8333, 0.1094], ["Ga", 0.0, 0.0, 0.1094], ["Ga", 0.1667, 0.3333, 0.1094], ["Ga", 0.3333, 0.6667, 0.1094], ["Ga", 0.3333, 0.1667, 0.1094], ["Ga", 0.5, 0.5, 0.1094], ["Ga", 0.6667, 0.8333, 0.1094], ["Ga", 0.5, 0.0, 0.1094], ["Ga", 0.6667, 0.3333, 0.1094], ["Ga", 0.8333, 0.6667, 0.1094], ["Ga", 0.8333, 0.1667, 0.1094], ["N", 0.1667, 0.6667, 0.1229], ["N", 0.3333, 1.0, 0.1229], ["N", 0.1667, 0.1667, 0.1229], ["N", 0.3333, 0.5, 0.1229], ["N", 0.5, 0.8333, 0.1229], ["N", 0.5, 0.3333, 0.1229], ["N", 0.6667, 0.6667, 0.1229], ["N", 0.8333, 1.0, 0.1229], ["N", 0.6667, 0.1667, 0.1229], ["N", 0.8333, 0.5, 0.1229], ["N", 0.0, 0.8333, 0.1229], ["N", 1.0, 0.3333, 0.1229], ["Ga", 0.1667, 0.6667, 0.1641], ["Ga", 0.3333, 1.0, 0.1641], ["Ga", 0.1667, 0.1667, 0.1641], ["Ga", 0.3333, 0.5, 0.1641], ["Ga", 0.5, 0.8333, 0.1641], ["Ga", 0.5, 0.3333, 0.1641], ["Ga", 0.6667, 0.6667, 0.1641], ["Ga", 0.8333, 1.0, 0.1641], ["Ga", 0.6667, 0.1667, 0.1641], ["Ga", 0.8333, 0.5, 0.1641], ["Ga", 0.0, 0.8333, 0.1641], ["Ga", 1.0, 0.3333, 0.1641], ["N", 0.0, 0.5, 0.1776], ["N", 0.1667, 0.8333, 0.1776], ["N", 0.0, 0.0, 0.1776], ["N", 0.1667, 0.3333, 0.1776], ["N", 0.3333, 0.6667, 0.1776], ["N", 0.3333, 0.1667, 0.1776], ["N", 0.5, 0.5, 0.1776], ["N", 0.6667, 0.8333, 0.1776], ["N", 0.5, 0.0, 0.1776], ["N", 0.6667, 0.3333, 0.1776], ["N", 0.8333, 0.6667, 0.1776], ["N", 0.8333, 0.1667, 0.1776], ["Ga", 0.0, 0.5, 0.2188], ["Ga", 0.1667, 0.8333, 0.2188], ["Ga", 0.0, 0.0, 0.2188], ["Ga", 0.1667, 0.3333, 0.2188], ["Ga", 0.3333, 0.6667, 0.2188], ["Ga", 0.3333, 0.1667, 0.2188], ["Ga", 0.5, 0.5, 0.2188], ["Ga", 0.6667, 0.8333, 0.2188], ["Ga", 0.5, 0.0, 0.2188], ["Ga", 0.6667, 0.3333, 0.2188], ["Ga", 0.8333, 0.6667, 0.2188], ["Ga", 0.8333, 0.1667, 0.2188], ["N", 0.1667, 0.6667, 0.2323], ["N", 0.3333, 1.0, 0.2323], ["N", 0.1667, 0.1667, 0.2323], ["N", 0.3333, 0.5, 0.2323], ["N", 0.5, 0.8333, 0.2323], ["N", 0.5, 0.3333, 0.2323], ["N", 0.6667, 0.6667, 0.2323], ["N", 0.8333, 1.0, 0.2323], ["N", 0.6667, 0.1667, 0.2323], ["N", 0.8333, 0.5, 0.2323], ["N", 0.0, 0.8333, 0.2323], ["N", 1.0, 0.3333, 0.2323], ["H", 0.3333, 1.0, 0.2537], ["H", 0.1667, 0.1667, 0.2537], ["H", 0.3333, 0.5, 0.2537], ["H", 0.5, 0.8333, 0.2537], ["H", 0.6667, 0.6667, 0.2537], ["H", 0.6667, 0.1667, 0.2537], ["H", 0.8333, 0.5, 0.2537], ["H", 0.0, 0.8333, 0.2537], ["H", 1.0, 0.3333, 0.2537], ["O", 0.4443, 0.2993, 0.8588], ["Si", 0.5239, 0.8539, 0.6414], ["Si", 0.008, 0.3407, 0.6395], ["O", 0.4125, 0.7002, 0.6284], ["Si", 0.1645, 0.5829, 0.6777], ["Si", 0.7168, 0.301, 0.9273], ["O", 0.2254, 0.2898, 0.7394], ["N", 0.7211, 0.0567, 0.7332], ["O", 0.7021, 0.9104, 0.7793], ["Hf", 0.1858, 0.6196, 0.936], ["Si", 0.425, 0.1622, 0.8439], ["O", 0.1607, 0.0121, 0.7307], ["O", 0.8079, 0.9091, 0.8926], ["O", 0.5382, 0.0735, 0.6919], ["O", 0.045, 0.813, 0.8234], ["N", 0.9382, 0.5407, 0.7561], ["O", 0.0998, 0.5693, 0.81], ["O", 0.8397, 0.6638, 0.6285], ["O", 0.6589, 0.8879, 0.9674], ["Si", 0.1195, 0.8345, 0.9288], ["Si", 0.9871, 0.2856, 0.9448], ["O", 0.84, 0.5266, 0.8369], ["Si", 0.9593, 0.275, 0.7023], ["Si", 0.1729, 0.8398, 0.655], ["O", 0.0612, 0.6777, 0.9149], ["N", 0.5848, 0.6055, 0.7171], ["N", 0.8918, 0.1728, 0.6323], ["O", 0.7695, 0.2982, 0.7819], ["Si", 0.3381, 0.1206, 0.7962], ["N", 0.2511, 0.0957, 0.8284], ["Si", 0.8553, 0.025, 0.7318], ["N", 0.3143, 0.5818, 0.8444], ["O", 0.555, 0.1472, 0.9183], ["N", 0.2362, 0.5358, 0.9045], ["Si", 0.6392, 0.1653, 0.798], ["N", 0.2268, 0.4028, 0.7999], ["Si", 0.6763, 0.1595, 0.7108], ["O", 0.3697, 0.3863, 0.9162], ["O", 0.3593, 0.1342, 0.9621], ["O", 0.2821, 0.9298, 0.9193], ["Si", 0.8246, 0.359, 0.7491], ["O", 0.9392, 0.942, 0.6318], ["O", 0.2924, 0.1831, 0.6285], ["Si", 0.6018, 0.5695, 0.751], ["Hf", 0.5764, 0.5102, 0.9185], ["O", 0.0546, 0.5333, 0.8679], ["O", 0.2017, 0.3187, 0.8716], ["Si", 0.105, 0.124, 0.7318], ["O", 0.1323, 0.7909, 0.9614], ["O", 0.2991, 0.9689, 0.6715], ["N", 0.9715, 0.3637, 0.7319], ["O", 0.4401, 0.4906, 0.7601], ["O", 0.8528, 0.6719, 0.7156], ["O", 0.6771, 0.7121, 0.9298], ["N", 0.6499, 0.2773, 0.9609], ["Si", 0.877, 0.6535, 0.7485], ["Si", 0.2895, 0.3623, 0.7719], ["O", 0.018, 0.8966, 0.9223], ["Si", 0.5041, 0.6486, 0.8497], ["O", 0.4834, 0.8156, 0.7442], ["O", 0.3486, 0.691, 0.7894], ["O", 0.4637, 0.0651, 0.8621], ["O", 0.606, 0.8068, 0.8378], ["Hf", 0.7599, 0.9614, 0.818], ["Si", 0.5268, 0.862, 0.9495], ["O", 0.0001, 0.7999, 0.7632], ["N", 0.736, 0.6002, 0.7696], ["O", 0.5069, 0.2334, 0.6563], ["Hf", 0.3634, 0.4896, 0.7125], ["Si", 0.3259, 0.7149, 0.7558], ["N", 0.977, 0.1777, 0.9728], ["O", 0.4525, 0.4565, 0.6327], ["O", 0.9616, 0.4492, 0.6278], ["Si", 0.221, 0.601, 0.872], ["O", 0.8043, 0.1848, 0.6871], ["Si", 0.8996, 0.7947, 0.6497], ["N", 0.7305, 0.4337, 0.9078], ["Hf", 0.3174, 0.3575, 0.8379], ["Hf", 0.9594, 0.6249, 0.8056], ["O", 0.8448, 0.2633, 0.9282], ["Si", 0.7503, 0.7319, 0.7049], ["Si", 0.3988, 0.2911, 0.6512], ["O", 0.17, 0.8835, 0.6234], ["O", 0.7924, 0.8621, 0.7265], ["Si", 0.0866, 0.5563, 0.7357], ["N", 0.5002, 0.1793, 0.811], ["O", 0.5017, 0.5264, 0.8305], ["O", 0.1824, 0.6962, 0.6544], ["O", 0.5981, 0.8884, 0.6718], ["N", 0.5529, 0.8725, 0.9147], ["N", 0.3381, 0.3522, 0.6771], ["N", 0.3088, 0.5681, 0.6784], ["Si", 0.2433, 0.5614, 0.8097], ["O", 0.3342, 0.2517, 0.7826], ["O", 0.4892, 0.9859, 0.9628], ["Si", 0.6103, 0.9512, 0.7585], ["O", 0.3745, 0.7192, 0.9603], ["O", 0.9805, 0.0727, 0.7558], ["O", 0.8728, 0.7162, 0.8821], ["O", 0.7149, 0.1121, 0.8207], ["N", 0.2035, 0.7595, 0.7474], ["O", 0.0839, 0.605, 0.7029], ["Si", 0.2296, 0.3754, 0.9036], ["Si", 0.0755, 0.9651, 0.8351], ["N", 0.7858, 0.799, 0.6725], ["N", 0.0602, 0.4549, 0.9606], ["Si", 0.4624, 0.0671, 0.6625], ["O", 0.0394, 0.3898, 0.6748], ["N", 0.5512, 0.6451, 0.8835], ["O", 0.0281, 0.8097, 0.6688], ["N", 0.4912, 0.9877, 0.6338], ["N", 0.1781, 0.3942, 0.63], ["O", 0.0608, 0.9695, 0.8695], ["O", 0.269, 0.9874, 0.7765], ["O", 0.5537, 0.4857, 0.9604], ["O", 0.6724, 0.8923, 0.6245], ["Hf", 0.4295, 0.9444, 0.8936], ["O", 0.0924, 0.2742, 0.9229], ["Si", 0.3168, 0.4608, 0.6527], ["Si", 0.647, 0.7888, 0.9036], ["Si", 0.1642, 0.8881, 0.7521], ["O", 0.5529, 0.0374, 0.7757], ["O", 0.2982, 0.7694, 0.8766], ["Si", 0.4965, 0.1359, 0.9509], ["Si", 0.9365, 0.8762, 0.8915], ["Hf", 0.8014, 0.9925, 0.6593], ["N", 0.9888, 0.131, 0.7056], ["Hf", 0.8883, 0.5506, 0.8775], ["N", 0.247, 0.5555, 0.7391], ["N", 0.6903, 0.296, 0.7273], ["O", 0.9546, 0.996, 0.823]]}, "definitions": "The barrier for holes is the channel's valence edge less the insulator's, and that for electrons is the insulator's conduction edge less the channel's. By our own rule, the glass's valence edge passes over one filled level for every 20 anions, which in oxides usually puts it 0.2 to 0.7 eV under the highest, and with nitrogen can put it further. Its conduction edge passes over up to as many empty levels that are spread over fewer than ten atoms.", "run_times": ["r²SCAN and HSE06 on the channel's crystal (4 atoms): 11 s on 16 vCPUs (Intel Xeon).", "melt, quench and vibrations of the glass with PET-MAD, 6 runs (115 atoms): 1,674 to 1,772 s each on 4 vCPUs (AMD EPYC).", "r²SCAN relaxation of the glass in the DFT code, 6 runs (115 atoms): 163 to 928 s each on 16 vCPUs (AMD EPYC, Intel Xeon).", "levels of the glass in the DFT code, once with HSE06 and twice with dielectric-dependent PBE0, 6 runs (115 atoms): 235 to 730 s each on 16 vCPUs (AMD EPYC, Intel Xeon).", "melt and quench of the insulator on the channel with PET-MAD, 10 runs (299 atoms): 1,340 to 2,861 s each on 16 vCPUs (AMD EPYC).", "r²SCAN relaxation of the stack in the DFT code, 10 runs (389 atoms): 364 to 1,131 s each on 16 vCPUs (AMD EPYC, Intel Xeon)."]}